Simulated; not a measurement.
{"material": "amorphous SiO₂/largely crystalline HfO₂ with an oxide layer of 75% Tc and 25% Na", "family": "dipole layers between amorphous silica and largely crystalline hafnia", "design": {"dopant": "Na", "codopant": "Tc", "share": 75}, "added_cations_1e14_per_cm2": {"Na": 1.81, "Tc": 5.44}, "method": "Learned potentials made this structure. NEP89 quenched the two films, and PET-MAD relaxed them, and then, with every mass set to 25 u, melted the middle of the stack at 5000 K, held it at 3200 K for 4.5 ps, cooled it to 1400 K in 9 ps and then to 100 K, and relaxed it. r²SCAN at 500 eV (PAW, Γ point, dipole correction) then relaxed it for up to 12 steps, towards 0.12 eV/Å. Atoms tagged 0 stayed where the potentials put them, and those tagged 2 moved as one body. The undoped stacks' and crystalline oxides' values were calculated beforehand in the DFT code, with the same PAW files. A threshold shift is the vacuum step of a blank, which is the same stack with a layer of HfO₂, less this stack's. In trials with Tc alone, no chain of bonds joined the silica to the hafnia in 8 of 11 cells. The shift of such a cell is that of two separate faces with the oxide between them, and not of a bonded gate stack.", "check_against_measurements": "This method missed its check: for six elements, differences between mean shifts were 0.32 V off, where 0.25 was allowed and predicting no change gives 0.44. That supports a large change's direction, and not its size. The other quantities are unchecked. No measured shift was compared for Na. No measured shift was compared for Tc.", "limits": "There is no silicon channel, gate metal or fixed charge, and the layer was put at the interface by hand. The potentials have no explicit long-range electrostatics. PET-MAD's energies favour large dipoles more than r²SCAN's do, so it probably exaggerates differences between layers. The slab's free faces can set its gap. The melt's height is fixed by an assumed volume for each oxide, which the added thickness mostly repeats.", "note": "This is one small glass. Its step scatters from glass to glass by 0.6 to 1.2 V, depending on the layer, so only the mean of many is a prediction. A state's shares are as the DFT code divides it among the atoms, and another division would give other shares.", "zero_of_the_shifts": "The blank only adds HfO₂ to HfO₂, which should shift nothing, yet its vacuum step lies 0.26 ± 0.05 V from that of the stack with no layer, for an unknown cause. So the zero of these shifts is unsure by about that much, and those from the blank were mostly more negative than the measured ones.", "left_out_of_the_mean_because": "the gap was under 0.2 eV", "r2SCAN": {"vacuum_step_hafnia_less_silica_eV": -0.329, "slab_gap_eV": 0.008, "highest_filled_state_shares": {"O": 0.97, "Si": 0.0, "Hf": 0.03, "Tc": 0.0, "Na": 0.0}, "lowest_empty_state_shares": {"O": 0.44, "Si": 0.02, "Hf": 0.0, "Tc": 0.53, "Na": 0.0}, "threshold_shift_V": -1.036, "largest_force_left_eV_per_angstrom": 0.521, "dopants": {"Na": {"effective_coordination_number": 5.13, "oxygen_bond_angstrom": 2.428, "share_of_its_oxygens_on_Si": 0.09, "share_of_its_oxygens_on_Hf": 1.0}, "Tc": {"effective_coordination_number": 3.96, "oxygen_bond_angstrom": 1.74, "share_of_its_oxygens_on_Si": 0.27, "share_of_its_oxygens_on_Hf": 0.54}}, "Si_O_Si_bridges": 42, "oxygens_on_one_Si": 13, "O_O_bonds": 0}, "structure_from_the_learned_potentials": {"cell_angstrom": [10.5, 10.5, 31.0], "elements": "O O O O O Si Si O Si Si Si Si O O O O O O Si O O O Si O Si Si O Si Si O O O O O O Si O O O O Si O O O O Si Si Si O O O Si Si Si O O O O O O O Si O O O Si O O Si Si O O Hf O O O Hf Hf O O O O Hf O O Hf O O Hf O Hf O O O Hf O O O O O Hf Hf O O O O O O O Hf O O O O O O O Hf Hf Hf Hf O O O O O Hf O O Hf Hf O O Hf Hf O O Hf Hf O Hf Hf O O O Tc O O O Na O O O Tc O O O Tc Tc O Na Tc O O O O O O Tc O O O O O", "tags": "000111011101001011000011101100111010001100010100101011000010011110001111122112112121112111222211122221122222211211121122211122222212112112111221111111111111111111111111111111", "positions_angstrom": [[0.65, 7.372, 8.497], [7.923, 1.244, 8.726], [8.606, 9.774, 5.713], [5.056, 4.436, 17.844], [10.232, 10.206, 12.659], [7.38, 7.097, 9.829], [7.054, 9.508, 6.156], [6.056, 8.029, 9.944], [7.75, 2.88, 9.066], [4.57, 8.518, 10.426], [3.577, 5.791, 7.088], [2.73, 0.409, 9.875], [9.646, 9.429, 8.021], [1.666, 3.479, 5.161], [8.868, 7.704, 9.918], [0.365, 2.667, 7.259], [2.757, 1.519, 18.375], [1.73, 5.523, 10.936], [6.63, 6.561, 6.891], [2.725, 1.775, 6.783], [2.504, 6.864, 6.489], [7.392, 6.573, 8.336], [1.605, 2.496, 18.879], [4.09, 4.414, 10.504], [6.656, 2.678, 12.845], [6.426, 0.661, 8.463], [5.939, 0.295, 9.979], [8.382, 4.724, 11.374], [10.016, 9.482, 6.453], [9.395, 3.806, 5.388], [8.65, 3.59, 10.221], [7.331, 5.862, 10.875], [3.687, 9.581, 9.527], [0.58, 0.2, 6.27], [2.088, 0.007, 11.319], [1.262, 1.297, 7.272], [8.175, 3.65, 7.701], [7.003, 2.709, 5.462], [5.897, 4.814, 15.213], [3.732, 7.122, 10.516], [0.353, 3.848, 6.112], [1.536, 0.612, 8.701], [5.041, 6.431, 7.18], [2.077, 3.984, 18.4], [3.737, 4.37, 6.342], [0.72, 6.177, 12.016], [5.783, 1.675, 5.771], [3.136, 2.977, 5.777], [7.645, 3.941, 12.592], [4.432, 2.27, 5.044], [3.668, 1.786, 10.036], [7.929, 3.869, 6.115], [3.126, 5.654, 10.115], [0.886, 9.445, 11.79], [6.676, 9.743, 7.729], [6.801, 7.912, 5.986], [5.627, 1.62, 7.406], [6.175, 0.134, 5.329], [0.854, 7.778, 12.068], [0.434, 5.36, 6.729], [0.163, 8.031, 6.036], [10.108, 8.436, 9.191], [0.254, 9.355, 10.294], [1.176, 5.706, 13.534], [9.762, 5.479, 11.807], [0.928, 6.899, 6.942], [2.892, 5.455, 8.519], [7.207, 5.324, 6.004], [4.766, 2.94, 10.498], [9.553, 10.392, 14.11], [6.158, 3.026, 9.586], [8.656, 0.228, 17.233], [10.277, 10.429, 18.256], [1.493, 0.142, 23.943], [10.237, 8.248, 25.953], [0.728, 5.361, 16.41], [7.632, 1.008, 15.644], [3.24, 1.559, 24.426], [2.499, 7.838, 15.579], [7.436, 5.574, 17.648], [6.741, 0.189, 25.898], [8.295, 6.761, 20.053], [10.238, 6.808, 24.43], [1.3, 10.499, 19.872], [3.202, 8.484, 20.527], [8.52, 5.536, 21.855], [4.988, 7.922, 24.139], [6.798, 6.806, 22.28], [6.252, 2.505, 20.681], [2.818, 6.491, 18.125], [4.989, 9.395, 25.528], [8.5, 5.394, 23.944], [3.239, 0.19, 25.899], [8.486, 7.92, 24.142], [0.892, 5.753, 18.619], [0.872, 7.562, 19.601], [2.02, 5.492, 20.482], [6.735, 8.248, 25.956], [4.989, 2.674, 24.136], [6.741, 5.438, 25.898], [4.989, 4.145, 25.527], [1.622, 7.252, 21.502], [4.527, 3.568, 20.55], [10.242, 5.439, 25.903], [3.239, 5.44, 25.901], [3.24, 8.25, 25.954], [8.5, 0.142, 23.944], [1.492, 5.392, 23.944], [10.241, 0.188, 25.901], [9.477, 3.026, 20.212], [10.207, 6.726, 22.234], [8.49, 2.671, 24.141], [3.395, 6.926, 22.372], [7.22, 8.29, 17.927], [6.608, 1.664, 22.317], [1.489, 7.92, 24.143], [9.5, 1.338, 14.805], [3.804, 5.017, 19.488], [3.238, 6.81, 24.428], [6.737, 6.809, 24.43], [1.49, 9.395, 25.529], [7.991, 1.625, 19.743], [5.071, 6.439, 19.961], [1.192, 2.537, 20.465], [4.994, 0.146, 23.943], [10.241, 2.998, 25.951], [8.49, 9.394, 25.528], [6.738, 2.999, 25.952], [1.492, 2.671, 24.139], [1.492, 4.144, 25.528], [7.174, 10.328, 18.931], [3.242, 2.998, 25.953], [9.743, 7.059, 17.64], [2.619, 8.391, 18.639], [6.738, 1.561, 24.428], [9.875, 4.599, 19.115], [0.922, 9.242, 21.953], [8.493, 4.144, 25.528], [5.157, 7.773, 21.329], [5.521, 1.156, 19.209], [4.386, 0.702, 17.598], [10.241, 1.558, 24.427], [4.99, 5.395, 23.942], [6.306, 9.197, 20.445], [1.239, 9.346, 17.375], [8.166, 6.916, 18.339], [7.949, 10.014, 14.215], [4.987, 9.29, 11.864], [2.912, 0.112, 15.77], [1.622, 3.966, 22.162], [9.054, 9.683, 19.577], [7.235, 2.908, 16.83], [0.123, 1.95, 18.353], [1.856, 9.356, 15.261], [4.558, 2.426, 16.165], [1.196, 3.162, 14.804], [7.32, 1.351, 12.084], [1.58, 4.768, 15.033], [5.729, 3.682, 16.434], [1.994, 9.462, 13.544], [8.295, 9.387, 21.933], [6.658, 10.206, 11.662], [10.351, 1.215, 22.128], [7.597, 4.058, 20.712], [4.167, 9.33, 17.93], [9.821, 3.998, 21.884], [3.217, 4.855, 15.335], [0.001, 9.439, 15.129], [1.293, 0.394, 21.574], [7.897, 9.141, 11.621], [6.555, 2.264, 14.373], [2.831, 1.005, 22.015], [5.232, 2.746, 12.052], [6.232, 0.232, 16.876]]}, "structure_after_r2SCAN": {"cell_angstrom": [10.5, 10.5, 31.0], "elements": "O O O O O Si Si O Si Si Si Si O O O O O O Si O O O Si O Si Si O Si Si O O O O O O Si O O O O Si O O O O Si Si Si O O O Si Si Si O O O O O O O Si O O O Si O O Si Si O O Hf O O O Hf Hf O O O O Hf O O Hf O O Hf O Hf O O O Hf O O O O O Hf Hf O O O O O O O Hf O O O O O O O Hf Hf Hf Hf O O O O O Hf O O Hf Hf O O Hf Hf O O Hf Hf O Hf Hf O O O Tc O O O Na O O O Tc O O O Tc Tc O Na Tc O O O O O O Tc O O O O O", "tags": "000111011101001011000011101100111010001100010100101011000010011110001111122112112121112111222211122221122222211211121122211122222212112112111221111111111111111111111111111111", "positions_angstrom": [[0.65, 7.372, 8.497], [7.923, 1.244, 8.726], [8.606, 9.774, 5.713], [4.606, 4.292, 17.71], [9.996, 10.29, 12.469], [7.38, 7.107, 9.818], [7.054, 9.508, 6.156], [6.055, 8.034, 9.892], [7.721, 2.884, 9.058], [4.605, 8.528, 10.452], [3.577, 5.791, 7.088], [2.695, 0.42, 9.896], [9.646, 9.429, 8.021], [1.666, 3.479, 5.161], [8.892, 7.661, 9.902], [0.365, 2.667, 7.259], [2.271, 1.431, 18.125], [1.699, 5.575, 10.903], [6.63, 6.561, 6.891], [2.725, 1.775, 6.783], [2.504, 6.864, 6.489], [7.392, 6.573, 8.336], [1.117, 2.361, 18.71], [4.061, 4.443, 10.481], [6.581, 2.728, 12.741], [6.426, 0.661, 8.463], [5.962, 0.309, 10.017], [8.323, 4.742, 11.37], [10.016, 9.482, 6.453], [9.395, 3.806, 5.388], [8.584, 3.604, 10.228], [7.288, 5.894, 10.878], [3.69, 9.601, 9.603], [0.58, 0.2, 6.27], [2.031, 0.064, 11.337], [1.262, 1.297, 7.272], [8.175, 3.65, 7.701], [7.003, 2.709, 5.462], [5.509, 4.746, 15.081], [3.744, 7.143, 10.55], [0.353, 3.848, 6.112], [1.536, 0.612, 8.701], [5.041, 6.431, 7.18], [1.557, 3.866, 18.252], [3.737, 4.37, 6.342], [0.652, 6.178, 11.977], [5.783, 1.675, 5.771], [3.136, 2.977, 5.777], [7.554, 4.013, 12.604], [4.432, 2.27, 5.044], [3.628, 1.805, 9.977], [7.929, 3.869, 6.115], [3.109, 5.693, 10.114], [0.81, 9.485, 11.829], [6.676, 9.743, 7.729], [6.801, 7.912, 5.986], [5.627, 1.62, 7.406], [6.175, 0.134, 5.329], [0.687, 7.769, 12.059], [0.434, 5.36, 6.729], [0.163, 8.031, 6.036], [10.12, 8.434, 9.189], [0.303, 9.339, 10.272], [1.135, 5.644, 13.478], [9.716, 5.446, 11.79], [0.928, 6.899, 6.942], [2.892, 5.455, 8.519], [7.207, 5.324, 6.004], [4.713, 2.967, 10.416], [9.181, 10.362, 13.853], [6.113, 3.047, 9.517], [8.184, 0.092, 17.077], [9.779, 10.291, 18.155], [0.964, -0.001, 23.736], [9.708, 8.104, 25.746], [0.266, 5.22, 16.232], [7.186, 0.975, 15.564], [2.711, 1.416, 24.219], [2.059, 7.784, 15.434], [6.917, 5.441, 17.416], [6.213, 0.046, 25.69], [7.765, 6.621, 19.839], [9.709, 6.664, 24.222], [0.884, 10.335, 19.633], [2.731, 8.35, 20.358], [8.014, 5.39, 21.644], [4.46, 7.779, 23.932], [6.284, 6.656, 22.091], [5.733, 2.385, 20.456], [2.295, 6.41, 17.961], [4.461, 9.252, 25.321], [7.972, 5.25, 23.736], [2.711, 0.047, 25.692], [7.958, 7.776, 23.934], [0.366, 5.645, 18.452], [0.355, 7.48, 19.413], [1.493, 5.391, 20.303], [6.207, 8.105, 25.749], [4.46, 2.53, 23.929], [6.212, 5.295, 25.691], [4.461, 4.002, 25.319], [1.1, 7.148, 21.329], [3.997, 3.435, 20.339], [9.714, 5.296, 25.696], [2.711, 5.297, 25.694], [2.712, 8.107, 25.746], [7.972, -0.001, 23.736], [0.963, 5.249, 23.737], [9.713, 0.044, 25.694], [8.958, 2.873, 20.039], [9.677, 6.605, 22.03], [7.961, 2.528, 23.934], [2.882, 6.774, 22.178], [6.722, 8.171, 17.71], [6.043, 1.563, 22.115], [0.96, 7.777, 23.935], [9.051, 1.224, 14.669], [3.279, 4.911, 19.316], [2.709, 6.667, 24.221], [6.208, 6.666, 24.222], [0.961, 9.252, 25.321], [7.485, 1.459, 19.595], [4.584, 6.303, 19.764], [0.743, 2.338, 20.312], [4.466, 0.003, 23.736], [9.713, 2.855, 25.743], [7.961, 9.251, 25.321], [6.209, 2.856, 25.745], [0.964, 2.527, 23.932], [0.963, 4.001, 25.321], [6.664, 10.154, 18.788], [2.713, 2.855, 25.746], [9.233, 6.922, 17.459], [2.113, 8.309, 18.503], [6.21, 1.418, 24.22], [9.375, 4.475, 18.972], [0.431, 9.13, 21.731], [7.964, 4.001, 25.32], [4.649, 7.614, 21.144], [5.044, 1.029, 18.966], [3.908, 0.602, 17.368], [9.712, 1.414, 24.219], [4.462, 5.252, 23.735], [5.807, 9.045, 20.262], [0.692, 9.236, 17.116], [7.642, 6.777, 18.126], [7.503, 10.051, 13.668], [5.124, 9.269, 11.887], [2.408, 0.061, 15.666], [1.094, 3.832, 21.956], [8.543, 9.537, 19.441], [6.786, 2.751, 16.72], [-0.388, 1.82, 18.229], [1.36, 9.284, 15.189], [4.157, 2.366, 15.909], [1.118, 3.068, 14.707], [7.365, 1.513, 11.914], [1.345, 4.693, 15.001], [5.302, 3.604, 16.286], [1.604, 9.488, 13.448], [7.902, 9.138, 21.734], [6.725, 10.295, 11.727], [9.834, 1.071, 21.928], [7.092, 3.914, 20.494], [3.639, 9.252, 17.744], [9.314, 3.854, 21.7], [2.91, 4.912, 15.526], [-0.51, 9.293, 14.845], [0.804, 0.291, 21.359], [7.963, 9.356, 11.24], [6.301, 2.242, 14.221], [2.341, 0.863, 21.875], [5.165, 2.746, 11.959], [5.732, 0.102, 16.577]]}, "run_times": ["melt and quench of 2 cells with the learned potential PET-MAD, 64 runs (174 atoms): 2,402 to 5,936 s each on 4 vCPUs (AMD EPYC, Intel Xeon).", "r²SCAN relaxation, 128 runs (174 atoms): 200 to 1,229 s each on 16 vCPUs (AMD EPYC, Intel Xeon).", "HSE06 single point, 3 runs (174 atoms): 1,116 to 1,695 s each on 16 vCPUs (Intel Xeon)."]}